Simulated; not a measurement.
{"formula": "Li2TaNbO6", "space_group": "P4mm", "property": "band gap under pressure", "method": {"name": "r²SCAN, from cells of slightly less and more volume with the shape and atoms relaxed, at 0 K", "program": "dft", "known_error": "In our tests of r²SCAN on nine mostly stiff crystals without moments, the gap's dE/d ln V was on average 1.0 eV from the measured one and its dE/dP 7 meV per GPa, though a soft crystal's error per GPa can be many times that."}, "notes": ["The slopes leave out spin–orbit coupling, which can change them.", "The remaining notes are on the crystal's structure and ground state.", "The gap in r²SCAN is typically 20 to 30% too narrow, by our tests."], "caution": "Some of these results are doubtful; see the notes after them.", "values": {"gap_slope_with_pressure_meV_per_GPa": -3.1, "gap_slope_with_log_volume_eV": 0.41, "least_direct_gap_slope_with_log_volume_eV": 0.18, "hydrostatic_bulk_modulus_GPa": 130}, "structure": {"cell": {"a": 5.526, "c": 4.07}, "sites": [["Li", "2c", 0.5, 0, 0], ["Ta", "1a", 0, 0, 0.2643], ["Nb", "1b", 0.5, 0.5, 0.2705], ["O", "1a", 0, 0, 0.7101], ["O", "1b", 0.5, 0.5, 0.7084], ["O", "4d", 0.25, 0.25, 0.1854]], "relaxed_in": "r²SCAN", "starting_structure": "a calculated one from the Alexandria database"}, "ground_state": {"method": "r²SCAN", "program": "dft", "energy_above_hull_meV_per_atom": 91, "band_gap_eV": 2.55, "band_gap_with_spin_orbit_eV": 2.55, "magnetic_order": "none"}, "notes_on_the_results": {"notes": ["With 2% less and more volume (steps of 0.02 in ln V), and the shape and atoms relaxed, the pressure changes by +2.86 and −2.34 GPa, which is a bulk modulus of 130 GPa. Each 1% of volume changes a by 0.22% and c by 0.55%.", "The r²SCAN gap changes by −6 meV when squeezed and by +10 meV when stretched, so dE/d ln V is 0.41 eV and dE/dP is −3.1 meV per GPa.", "The least direct gap changes by −1 meV when squeezed and by +6 meV when stretched, so its dE/d ln V is 0.18 eV and its dE/dP is −1.4 meV per GPa. The two sides differ, so that slope is rough.", "A slope of under 1 eV in the volume is within the method's error, so even its sign is unsure."]}, "run_times": {"this_property": ["r²SCAN relaxation in a fixed cell, 7 runs (10 atoms, 300 k-points): from 13 s (3 steps) to 26 s (5 steps) on 4 vCPUs (AMD EPYC), summing to 2.1 min.", "r²SCAN single point with band energies, 3 runs (10 atoms, 72 k-points, bands at 39 k-points): 9 s each on 4 vCPUs (AMD EPYC), summing to 27 s.", "Together these used 10 vCPU-minutes."]}}